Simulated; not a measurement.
{"property": "core-level binding energies and their shifts (XPS)", "surface": "Si(100)-(2×1), with one H on each dimer atom", "species": "CH2 (methylene), after a reaction on the surface. It has become CH3 (with H from the slab, bonded to the surface's Si). Within the slab 1 Si–H bond opened.", "structure_from": "r²SCAN+rVV10 in our DFT code relaxed it, after a search with a learned potential. That search was for the whole adsorbate and met this product on the way, so other products may lie lower, and the barrier to it wasn't calculated. In that functional it lies at -4.76 eV from the clean slab and the free adsorbate.", "series": ["Core levels of the products of the adsorption of CHx on Si(100)-(2×1), with one H on each dimer atom, changing the number of H", "Core levels of the products of the adsorption of CH2 on the metals, nitrides and oxides that meet in selective deposition, changing the surface", "Core levels of the products of the adsorption of CH2 on Si(100), changing how the surface is ended"], "slab": "The slab was cut from the bulk crystal, with 7 atomic layers and an H-capped back. The lowest 2 layers and their H are held. Here its cell has 56 Si, 26 H and C in all, on 1.18 nm², which makes 0.85 of the added species per nm². This is the flat monohydride, whereas a wafer that was last cleaned in HF is rougher and richer in H.", "definition": "A binding energy is the energy that takes one electron out of that atom's core shell, with the other electrons relaxed and the nuclei held, as in the main line of an X-ray photoelectron spectrum (XPS). It counts from the clean face's vacuum level, with the substrate's own lines held where they are on the clean face, as spectra are aligned in practice. A measured spectrum counts from the sample's Fermi level, and so lies several eV lower, so it's the distances between the lines here, the substrate's included, that compare with one. A shift is this line less the other, so that a positive one is a higher binding energy. Its initial-state part is the change in the depth of the shell's Kohn–Sham level without a hole, and its final-state part is the rest, which is negative where the hole is better screened. Satellites, multiplets and vibrations are left out.", "method": "Plane-wave PAW DFT in VASP 6.6.1, in r²SCAN, HSE06 and PBEsol, all on that one structure, with a cutoff of 450 eV, real-space projectors, Gaussian smearing of 0.05 eV, a shifted 2×2 mesh, and the Coulomb kernel cut off across the vacuum. The PAW files are Si_GW, H and C. Each energy is the difference of two self-consistent total energies, with and without the hole (ΔSCF). The hole is spherical and has no spin, and the rest of the core is frozen. The runs have no spin. The electron leaves the slab. Our own classical correction turns the thin slab, with a hole in every cell, into a thick solid with one hole. It treats the hole as a charge in a layered dielectric (after Komsa and Pasquarello, Phys. Rev. Lett. 110, 095505, 2013), whose permittivity is the slab's own answer to a field in r²SCAN. With a hole the bands' fillings are held, with few or no empty bands, so VASP's warnings of too few bands and of their order are expected. The energy is minimised until a step gains under 3 meV, or for at most 16 steps (twice, if those still gain over 30), in PBEsol from the ground state's orbitals, and then in each other functional from the last one's. That aims at the state which grows out of the ground state, though where the hole pulls an empty level down, electrons can drift into it. HSE06 took one point of that mesh, plus r²SCAN's change from there to the whole mesh. Charges are Bader's, from critic2, and count the hole's own. They're only a rough guide to a shift, since a hole makes its atom's basin swell, and the border between two atoms of one element moves easily. So a species' gain of Bader electrons overstates what the hole draws from the slab, most of all where its atom is bonded to the surface. A bond here is a distance within about 0.4 Å of the sum of two covalent radii.", "scale": "The calculation gives only differences, so each functional is made to match one measured line of each element, which no shift depends on: C 1s at 290.84 eV in CH4 gas (as given by Wang and Chong, 2025); Si 2p3/2 at 107.1 eV in SiH4 gas (our estimate from the 107.3 eV that Ozaki et al., 2016 give for Si 2p, which we take for the doublet's centre).", "known_errors": "Our lab check was on bare and ended faces of Si, Ge, diamond and SiC, small organic molecules on Si and Ge, and bare III–V faces. r²SCAN missed 31 measured shifts between two lines of one element in one sample by 0.12 eV on average, or 25% of their mean size (HSE06 by 0.12 eV and PBEsol by 0.14 eV), and by 0.6 at most, and had the right sign in 24 of the 25 of 0.2 eV or more. It missed 6 distances between lines of unlike elements by 0.17 eV on average, or 0.06% (HSE06 by 0.16 eV and PBEsol by 0.24 eV), and by 0.3 at most. In a change of those from one species or surface to another it missed by 0.23 eV, or 25% of the changes' mean size. That met our own marks. On the molecules by which we chose the PAW files, r²SCAN's shifts differed on average from those of all-electron PySCF, whose whole core relaxes, by 0.05 eV for C (1%; 10 molecules; 0.03 eV in the final-state part alone) and 0.18 eV for Si (7%; 6 molecules; 0.11 eV in the final-state part alone). In tests on a few insulators and semiconductors, a line moved by 0.03 eV on average and 0.16 at most with the holes twice as far apart, at the same coverage (21 holes, in PBEsol); by 0.03 eV on average and 0.10 at most with a thicker slab (9 holes, in PBEsol); by 0.01 eV on average and 0.08 at most with a finer k-mesh (15 holes, in PBEsol); by 0.03 eV on average and 0.13 at most with a cutoff of 600 eV and exact projectors (9 holes, in r²SCAN). No shift of a surface species from a free molecule was checked against measurements, and such a one also has the error of the face's vacuum level. The lines are for this coverage, and include the field of the species in the other cells. In three PBEsol tests outside metals, a quarter of the coverage moved a line by 0.14 to 0.37 eV, or 14 to 27% of the species' change to the vacuum level. A line also depends on its structure: bonds 0.02 Å shorter moved one molecule's Hf 4f by 0.22 eV.", "substrate": {"about": "Its own lines are of a hole on one atom near the clean slab's middle, which is only 4 Å under its outermost atoms, moved by their initial-state shifts to the mean of that element's atoms there.", "binding_energy_eV": {"Si 2p3/2": {"r²SCAN": 103.85, "HSE06": 103.91, "PBEsol": 103.99}}, "standard_deviation_of_those_atoms'_levels_in_r²SCAN_eV": {"Si": 0.17}, "electronic_permittivity_in_the_slab's_middle_in_r²SCAN": 11.2, "change_of_the_vacuum_level_from_the_clean_face's_in_r²SCAN_eV": -0.16}, "lines": [{"line": "C 1s", "atom": "C1", "which_is": "C in CH3, bonded to 3 H, and to Si of the surface", "atoms_like_it_with_itself": 1, "bond_lengths_ang": {"H": [1.09, 1.09, 1.09], "surface Si": [1.89]}, "height_over_the_clean_face's_outermost_heavy_atom_ang": 1.8, "binding_energy_eV": {"r²SCAN": 288.77, "HSE06": 288.77, "PBEsol": 288.78}, "shifts": [{"from": "free CH4's C bonded to 4 H", "eV": {"r²SCAN": -2.07, "HSE06": -2.07, "PBEsol": -2.06}, "initial-state_part_in_r²SCAN_eV": 0.68, "final-state_part_in_r²SCAN_eV": -2.75}], "in_r²SCAN": {"bader_charge_without_and_with_the_hole_e": [-0.67, -1.41], "species'_gain_of_bader_electrons_with_the_hole": 0.29, "correction_for_the_hole's_images_already_included_eV": 2.68}}, {"line": "Si 2p3/2", "atom": "Si2", "which_is": "surface Si bonded to 3 Si, and to C of the species", "atoms_like_it_with_itself": 1, "bond_lengths_ang": {"Si": [2.36, 2.36, 2.41], "species C": [1.89]}, "height_over_the_clean_face's_outermost_heavy_atom_ang": 0.0, "binding_energy_eV": {"r²SCAN": 104.14, "HSE06": 104.2, "PBEsol": 104.25}, "shifts": [{"from": "the substrate's own line", "eV": {"r²SCAN": 0.29, "HSE06": 0.29, "PBEsol": 0.26}, "initial-state_part_in_r²SCAN_eV": 0.03, "final-state_part_in_r²SCAN_eV": 0.26}], "in_r²SCAN": {"bader_charge_without_and_with_the_hole_e": [0.78, -0.68], "correction_for_the_hole's_images_already_included_eV": 2.35}}], "agreement_of_the_functionals": {"shifts_whose_sign_they_agree_on": 2, "shifts_whose_sign_they_disagree_on": 0, "their_mean_span": "0.03 eV, or 2% of the shifts' mean size"}, "clean_face's_top_atoms'_binding_energies_in_r²SCAN_eV": ["Si bonded to H and 3 Si, 0.0 Å deep: 104.12", "Si bonded to 4 Si, 1.2 Å deep: 103.87"], "structure": {"about": "In Å, with z along the outward normal. The atoms with lines are numbered, and the rest of the species and the slab's nearest atoms follow.", "cell_ang": [[10.872, 0.0, 0.0], [0.0, 10.872, 0.0], [0.0, 0.0, 22.0]], "atoms": ["C1 0.00 0.00 0.00", "Si2 -0.49 0.49 -1.75", "H -0.86 -0.39 0.55", "H 0.40 0.86 0.54", "H 0.77 -0.77 -0.03", "Si -1.43 -1.28 -3.01", "Si 1.27 1.42 -3.01", "Si -2.20 2.20 -1.79", "H 2.85 -2.85 -0.40", "H 2.59 2.85 -0.40", "H -2.85 -2.59 -0.40", "H -2.58 2.58 -0.39", "Si 0.00 2.71 -4.50", "Si -2.72 0.00 -4.50"]}, "run_times": ["the ground state of a slab in VASP, in PBEsol and then r²SCAN, with its answer to a field (83 atoms): 487 s on 16 vCPUs (AMD EPYC).", "the ground state of a slab in VASP, in PBEsol and then r²SCAN and then HSE06 (83 atoms): 403 s on 16 vCPUs (Intel Xeon).", "a core hole of a slab in VASP, in PBEsol and then r²SCAN, 2 runs (83 atoms): 167 to 209 s each on 16 vCPUs (AMD EPYC).", "a core hole of a slab in VASP, in PBEsol and then r²SCAN and then HSE06, 2 runs (83 atoms): 280 to 331 s each on 16 vCPUs (AMD EPYC, Intel Xeon)."]}